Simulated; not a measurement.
{"material": "amorphous Zr₈₆Sc₁₄ oxide", "family": "amorphous high-κ oxides", "design": {"base": "Zr", "second": "Sc", "second_percent": 14, "third": null, "third_percent": 0, "fourth": null, "fourth_percent": 0, "nitrogen": 0}, "nominal_atomic_percent": {"O": 65.87, "Sc": 4.78, "Zr": 29.35}, "method": "One cell of this glass, which learned potentials quenched from the melt and DFT then relaxed. One cell's values scatter about the glass's. Springs kept the hot anions from pairing. So fast a quench leaves more disorder than a real glass has, and the composition may really crystallise or unmix. VASP then calculated the cells in r²SCAN+rVV10 at one k-point, without spin. A cell counts as relaxed if no force is over 0.15 eV/Å. A learned potential proposes how the ions follow a strain or a field, and directions in which it slides are pinned. That can leave one cell's modulus a fifth too high. The moduli are Voigt's averages, an upper bound. Neighbours are counted within 1.32 times the cation's usual distance to its three nearest anions, and their means are over the cations. The mean bond length averages each kind of bond's median. The formation energy is from the elements' crystals and molecules, whose runs had their own cutoff and k-meshes, with no correction. The electrons' responses are plain r²SCAN's. The spectrum is of independent electrons on a finer mesh, with the empty bands raised by HSE06's shift. Tauc's line is fitted where α is 30,000 to 200,000 per cm, and no gap is given where it ends well below the cells' lowest transitions. The index is at 633 nm, from ε∞ in a finite field, with that spectrum's dispersion.", "check_against_measurements": {"summary": "Against measurements on dense films and bulk glasses of oxides and oxynitrides, this method's mean error, and its root-mean-square error in a change, were: density 1% low and 5% (45 cases); Young's modulus 18% low and 21% (29 cases); index 1% high and 3% (34 cases); dielectric constant κ 3% low and 37% (76 cases); Tauc gap 13% low and 23% (31 cases, and 1 with no value). Over amorphous materials of all sorts, they were 1% high and 2% for 50 bond lengths, and 1% high and 13% for 53 coordination numbers. No formation energy or thermal conductivity was compared.", "properties": {"density": {"bar": "met", "least_change_taken_as_resolved": "12%"}, "Young's modulus": {"bar": "missed, with an error in a change of 21% (23% among films), against a bar of 11% and 64% for predicting no change", "least_change_taken_as_resolved": "26%"}, "refractive index": {"bar": "missed, with an error in a change of 4.1% among films, against a bar of 3.5% and 19% for predicting no change", "least_change_taken_as_resolved": "7%"}, "dielectric constant κ": {"bar": "missed, with an error in a change of 37% (45% among films), against a bar of 15% and 90% for predicting no change", "least_change_taken_as_resolved": "57%"}, "Tauc gap": {"bar": "missed, with an error in a change of 23%, against a bar of 9% and 39% for predicting no change", "least_change_taken_as_resolved": "26%"}, "mean bond length": {"bar": "missed, with an error in a change of 2.7% among films, against a bar of 2% and 22% for predicting no change", "least_change_taken_as_resolved": "4%"}, "mean coordination number": {"bar": "missed, with an error in a change of 13% (15% among films), against a bar of 10% and 69% for predicting no change", "least_change_taken_as_resolved": "17%"}}}, "known_limit": "In the comparison with measurements, five of nine films with much La or Zr had a calculated κ of 1.6 to 1.8 times the measured one, though two of LaLuO₃ had a third too little. So a rise in κ that comes from adding either may not be real.", "atoms_in_the_cell": {"O": 67, "Sc": 6, "Zr": 29}, "density_g_per_cm3": 5.212, "youngs_modulus_gpa": 154.221, "mean_coordination": 6.343, "mean_bond_length_angstrom": 2.122, "formation_energy_ev_per_atom": -3.694, "bulk_modulus_gpa": 136.918, "shear_modulus_gpa": 58.761, "failures": [], "structure_from_the_learned_potential": {"cubic_cell_side_angstrom": 10.83, "positions_angstrom": {"O": [[3.75, 5.007, 2.017], [8.155, 9.56, 9.216], [7.429, 3.436, 10.758], [7.987, 5.572, 8.847], [8.97, 5.481, 3.478], [6.639, 1.243, 6.028], [0.35, 9.728, 8.496], [9.079, 5.447, 6.108], [9.786, 7.889, 4.153], [6.029, 3.136, 4.309], [4.133, 1.142, 2.465], [2.646, 8.774, 2.955], [9.507, 5.476, 0.898], [1.876, 7.359, 6.427], [8.927, 2.921, 3.685], [10.085, 3.021, 6.386], [2.554, 4.037, 8.652], [1.61, 2.907, 0.317], [3.076, 9.992, 0.772], [1.201, 4.979, 5.372], [8.135, 7.811, 1.975], [0.832, 1.344, 4.957], [8.783, 10.447, 1.001], [3.334, 3.198, 3.674], [3.565, 2.001, 6.154], [0.796, 0.223, 10.651], [3.339, 0.967, 9.761], [4.85, 5.24, 10.009], [6.566, 0.952, 9.594], [7.506, 9.01, 4.795], [4.25, 9.27, 9.108], [4.087, 7.388, 0.931], [2.417, 0.074, 7.471], [3.674, 6.635, 4.215], [1.682, 5.848, 0.093], [6.234, 7.747, 9.639], [0.56, 3.669, 3.194], [1.159, 6.558, 2.622], [5.021, 2.758, 8.263], [9.208, 1.003, 9.574], [0.362, 5.933, 8.03], [7.775, 2.855, 7.989], [0.893, 1.941, 8.333], [9.838, 7.657, 9.335], [3.828, 6.501, 7.822], [6.163, 10.288, 1.001], [6.833, 7.246, 6.729], [3.789, 10.363, 4.588], [8.967, 0.162, 3.626], [0.685, 9.498, 5.759], [4.221, 2.811, 0.582], [4.502, 8.402, 5.947], [6.2, 0.032, 3.672], [1.53, 0.966, 2.518], [5.629, 8.463, 2.908], [9.214, 8.119, 6.714], [0.002, 8.231, 0.842], [6.375, 4.869, 2.103], [10.242, 4.02, 9.51], [6.394, 10.049, 7.499], [6.105, 4.779, 7.067], [9.324, 0.206, 6.651], [6.308, 6.256, 4.393], [3.827, 4.664, 5.955], [6.945, 2.165, 2.113], [9.564, 2.354, 1.137], [2.158, 8.046, 9.85]], "Sc": [[2.246, 4.919, 3.565], [9.516, 9.651, 5.115], [3.097, 4.364, 10.77], [2.752, 1.382, 4.236], [6.028, 9.828, 9.737], [10.637, 1.753, 2.957]], "Zr": [[10.231, 4.223, 4.78], [7.695, 1.327, 0.353], [2.7, 8.556, 4.963], [9.957, 6.975, 2.355], [3.059, 2.072, 8.14], [0.506, 0.661, 6.779], [4.23, 7.277, 9.639], [5.055, 6.361, 6.069], [7.411, 1.618, 4.131], [2.057, 7.805, 1.196], [0.221, 8.001, 7.429], [5.799, 9.923, 5.583], [9.206, 4.204, 7.744], [5.258, 3.141, 6.198], [4.373, 9.956, 2.401], [2.357, 10.036, 9.351], [2.227, 5.358, 7.125], [8.12, 6.92, 5.059], [7.525, 9.573, 2.485], [4.946, 3.236, 2.415], [9.936, 9.683, 10.295], [10.718, 5.917, 10.11], [6.31, 4.144, 9.144], [10.817, 2.169, 10.198], [5.116, 6.488, 2.645], [7.846, 7.596, 8.425], [2.734, 1.289, 0.906], [8.265, 4.074, 1.853], [7.76, 0.736, 7.898]]}}, "structure_relaxed_by_dft": {"cubic_cell_side_angstrom": 10.83, "positions_angstrom": {"O": [[3.758, 5.002, 2.015], [8.135, 9.567, 9.205], [7.432, 3.426, 10.764], [7.983, 5.573, 8.858], [8.976, 5.482, 3.48], [6.647, 1.267, 6.032], [0.334, 9.763, 8.487], [9.074, 5.439, 6.106], [9.791, 7.897, 4.145], [6.006, 3.124, 4.303], [4.136, 1.141, 2.463], [2.653, 8.776, 2.953], [9.533, 5.47, 0.905], [1.875, 7.343, 6.429], [8.922, 2.922, 3.699], [10.105, 3.022, 6.401], [2.566, 4.034, 8.652], [1.618, 2.912, 0.325], [3.071, 9.985, 0.769], [1.201, 4.982, 5.357], [8.13, 7.796, 1.979], [0.811, 1.316, 4.951], [8.792, 10.438, 1.008], [3.318, 3.195, 3.667], [3.553, 2.012, 6.14], [0.802, 0.232, 10.658], [3.35, 0.964, 9.759], [4.853, 5.238, 9.999], [6.567, 0.962, 9.598], [7.514, 9.012, 4.791], [4.228, 9.268, 9.106], [4.083, 7.389, 0.924], [2.423, 0.074, 7.47], [3.677, 6.636, 4.213], [1.698, 5.852, 0.105], [6.223, 7.763, 9.62], [0.556, 3.65, 3.196], [1.163, 6.564, 2.618], [5.028, 2.753, 8.26], [9.208, 1.001, 9.585], [0.342, 5.921, 8.022], [7.798, 2.866, 7.999], [0.903, 1.941, 8.346], [9.842, 7.676, 9.333], [3.827, 6.495, 7.817], [6.173, 10.303, 0.999], [6.832, 7.255, 6.728], [3.782, 10.36, 4.59], [8.964, 0.172, 3.627], [0.68, 9.487, 5.782], [4.23, 2.81, 0.575], [4.496, 8.396, 5.943], [6.188, 0.021, 3.676], [1.527, 0.975, 2.514], [5.642, 8.459, 2.895], [9.221, 8.112, 6.704], [0.001, 8.232, 0.837], [6.388, 4.864, 2.095], [10.26, 4.026, 9.527], [6.358, 10.082, 7.504], [6.114, 4.774, 7.06], [9.317, 0.201, 6.659], [6.312, 6.254, 4.388], [3.827, 4.664, 5.951], [6.947, 2.168, 2.123], [9.565, 2.345, 1.15], [2.129, 8.033, 9.821]], "Sc": [[2.233, 4.91, 3.546], [9.519, 9.655, 5.114], [3.105, 4.361, 10.773], [2.744, 1.378, 4.24], [6.001, 9.846, 9.723], [10.617, 1.71, 2.974]], "Zr": [[10.23, 4.22, 4.781], [7.69, 1.323, 0.366], [2.693, 8.549, 4.964], [9.966, 6.978, 2.354], [3.069, 2.066, 8.132], [0.492, 0.663, 6.799], [4.23, 7.267, 9.635], [5.058, 6.359, 6.066], [7.4, 1.616, 4.131], [2.06, 7.814, 1.193], [0.231, 8.014, 7.43], [5.787, 9.917, 5.587], [9.239, 4.223, 7.752], [5.259, 3.142, 6.198], [4.379, 9.955, 2.408], [2.346, 10.04, 9.355], [2.227, 5.349, 7.118], [8.125, 6.914, 5.056], [7.524, 9.565, 2.486], [4.945, 3.231, 2.416], [9.923, 9.698, 10.288], [10.733, 5.939, 10.116], [6.326, 4.134, 9.151], [10.819, 2.177, 10.214], [5.127, 6.481, 2.644], [7.849, 7.597, 8.424], [2.736, 1.283, 0.899], [8.279, 4.075, 1.853], [7.757, 0.761, 7.897]]}}, "run_times": ["melt and quench on the learned potential PET-MAD-S 1.6 (with VASP's single points, to correct its pressure), 6 runs (97 to 102 atoms): 3,798 to 9,732 s each on 4 vCPUs (AMD EPYC, Intel Xeon).", "r²SCAN+rVV10 relaxation in VASP, 6 runs (97 to 102 atoms): 397 to 1,967 s each on 16 vCPUs (AMD EPYC).", "r²SCAN response to a field in VASP, 4 runs (97 to 102 atoms): 1,057 to 2,694 s each on 16 vCPUs (AMD EPYC, Intel Xeon).", "r²SCAN+rVV10 force constants in VASP, 4 runs (97 to 102 atoms): 706 to 767 s each on 16 vCPUs (AMD EPYC, Intel Xeon).", "r²SCAN+rVV10 elastic constants in VASP, 6 runs (97 to 102 atoms): 530 to 1,665 s each on 16 vCPUs (AMD EPYC, Intel Xeon).", "HSE06 levels in VASP, 4 runs (97 to 102 atoms): 190 to 307 s each on 16 vCPUs (AMD EPYC, Intel Xeon).", "r²SCAN optical spectrum in VASP, 4 runs (97 to 102 atoms): 626 to 1,267 s each on 16 vCPUs (AMD EPYC, Intel Xeon)."]}